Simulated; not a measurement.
{"formula": "LaPtIn", "space_group": "P-62m", "property": "plasma frequency and Fermi velocity", "method": {"name": "r²SCAN", "program": "The DFT code and BoltzTraP2 26.3.1", "known_error": "In our tests on 28 metals, its plasma frequencies missed the measured ones by 13% in the median and were mostly too high, most of all in the magnets Fe and FeSn, at 1.7 and 2.6 times the measured."}, "notes": ["BoltzTraP2 interpolated the bands from 228 irreducible k-points. The sums over the Fermi surface are at 300 K, without spin–orbit coupling. The plasma frequency is Drude's, unscreened. All electrons are taken to have one mean free path λ, which isn't calculated. Correlations that make electrons heavier are left out."], "caution": "The crystal's structure or ground state is in some doubt; see the notes after the results.", "structure": {"cell": {"a": 7.774, "c": 4.129}, "sites": [["La", "3f", 0.4137, 0, 0], ["Pt", "1a", 0, 0, 0], ["Pt", "2d", "1/3", "2/3", 0.5], ["In", "3g", 0.7535, 0, 0.5]], "relaxed_in": "r²SCAN", "starting_structure": "a calculated one from the Materials Project"}, "values": {"plasma_frequency_eV": 3.22, "rms_fermi_velocity_1e5_m_per_s": 3.42, "resistivity_times_mean_free_path_1e-16_ohm_m2": 18.8, "lowest_plasma_frequency_eV": 2.86, "highest_plasma_frequency_eV": 3.84, "resistivity_times_mean_free_path_along_best_axis_1e-16_ohm_m2": 12.8, "resistivity_times_mean_free_path_along_worst_axis_1e-16_ohm_m2": 24.5}, "ground_state": {"method": "r²SCAN", "program": "dft", "energy_above_hull_meV_per_atom": 0, "magnetic_order": "none"}, "notes_on_the_results": {"notes": ["The plasma frequency is 2.86 eV in the ab plane and 3.84 along c, with a root mean square of 3.22.", "The resistivity times λ is 24.5 × 10⁻¹⁶ Ω m² in the ab plane and 12.8 along c, with a harmonic mean of 18.8.", "The remaining notes are on the crystal's structure and ground state.", "Learned potentials relaxed some other structures of this formula and put them higher, and DFT didn't calculate them, so one may still be lower."]}, "run_times": {"this_property": ["r²SCAN single point with band energies (9 atoms, 250 k-points, bands at 42 k-points): 24 s on 4 vCPUs (AMD EPYC).", "r²SCAN single point with band energies, 4 runs (9 atoms, 250 k-points): from 10 s (bands at 108 k-points) to 51 s (bands at 320 k-points) on 16 vCPUs, summing to 2.1 min.", "BoltzTraP2, band interpolation and Boltzmann transport, 3 runs (9 atoms, 6 bands): from 4 s (42 irreducible k-points) to 4 s (228 irreducible k-points) on 4 vCPUs (AMD EPYC), summing to 12 s.", "Together these used 36 vCPU-minutes."]}}